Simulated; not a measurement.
{"formula": "Na3Ce2(CO3)4F", "space_group": "P6_3/mmc", "property": "shifts of the vibrations at Γ with pressure", "method": {"name": "harmonic modes at Γ, from force constants by displacements in r²SCAN+U, in cells with 2% less and more volume, with the shape and atoms relaxed, in the same magnetic order", "program": "The DFT code, with our own scripts for the modes and their slopes", "known_error": "We haven't tested a magnet's slopes against measurement, but in 14 insulators without moments, half of 62 measured slopes, all under 10 cm⁻¹ per GPa, were met within 0.4."}, "notes": ["A Grüneisen parameter is −d ln ν/d ln V, and a slope is that times the frequency over the bulk modulus, both at zero pressure and 0 K.", "A line whose frequency is imaginary or zero is given no shift.", "Under 50 cm⁻¹ neither a Grüneisen parameter nor a slope counts as a value, since a small error in the forces can change them much.", "In our tests, two codes' Grüneisen parameters differed by up to 0.15 for lines above 170 cm⁻¹, and mostly by up to 0.4 for those from 90 to 150, and none under 90 was compared. For a line near 90 cm⁻¹ that pressure softens fast, they were −5.9 and −4.4.", "Polar modes are taken at their transverse frequencies.", "A negative frequency is an imaginary one.", "The remaining notes are on the crystal's structure and ground state.", "In our tests on UO₂, CeO₂ and CeF₃, the gap in r²SCAN+U was about 1 to 3 eV too narrow (against the measured gaps in Chen and Kaltsoyannis, J. Phys. Chem. C 126, 11426, 2022; Lukens et al., Chemical Science, 2023; and Itoh et al., Journal of Luminescence, 2009).", "r²SCAN+U can choose the wrong magnetic order, or give one to a crystal that really has none."], "caution": "Some of these results are doubtful; see the notes after them.", "structure": {"cell": {"a": 5.076, "c": 22.643}, "sites": [["Na", "2b", 0, 0, 0.25], ["Na", "4f", "1/3", "2/3", 0.5237], ["Ce", "4f", "1/3", "2/3", 0.1449], ["C", "4e", 0, 0, 0.0626], ["C", "4f", "1/3", "2/3", 0.6765], ["O", "12k", 0.1463, 0.2926, 0.0617], ["O", "12k", 0.1876, 0.3752, 0.6752], ["F", "2c", "1/3", "2/3", 0.25]], "relaxed_in": "r²SCAN+U (U = 1 eV on Ce)", "starting_structure": "a calculated one from the Materials Project"}, "values": {"highest_mode_slope_cm-1_per_GPa": null, "highest_mode_gruneisen_parameter": null, "least_gruneisen_parameter_of_modes_from_50_cm-1": null, "modes": [{"frequency_cm-1": -100, "symmetry": "B2g", "allowed_in": "neither Raman nor infrared", "gruneisen_parameter": null, "slope_cm-1_per_GPa": null, "kinetic_energy_and_motion": "O 100%; turns CO₃ groups"}, {"frequency_cm-1": -100, "symmetry": "A2g", "allowed_in": "neither Raman nor infrared", "gruneisen_parameter": null, "slope_cm-1_per_GPa": null, "kinetic_energy_and_motion": "O 100%; turns CO₃ groups"}, {"frequency_cm-1": -64, "symmetry": "A1u", "allowed_in": "neither Raman nor infrared", "gruneisen_parameter": null, "slope_cm-1_per_GPa": null, "kinetic_energy_and_motion": "O 100%; turns CO₃ groups"}, {"frequency_cm-1": -64, "symmetry": "B1u", "allowed_in": "neither Raman nor infrared", "gruneisen_parameter": null, "slope_cm-1_per_GPa": null, "kinetic_energy_and_motion": "O 100%; turns CO₃ groups"}, {"frequency_cm-1": 21, "symmetry": "E2g", "allowed_in": "Raman", "gruneisen_parameter": null, "slope_cm-1_per_GPa": null, "kinetic_energy_and_motion": "Ce 51%, O 32%"}, {"frequency_cm-1": 38, "symmetry": "E2u", "allowed_in": "neither Raman nor infrared", "gruneisen_parameter": null, "slope_cm-1_per_GPa": null, "kinetic_energy_and_motion": "Ce 44%, O 32%, Na 16%"}, {"frequency_cm-1": 50, "symmetry": "E1g", "allowed_in": "Raman", "gruneisen_parameter": null, "slope_cm-1_per_GPa": null, "kinetic_energy_and_motion": "Ce 59%, O 33%"}, {"frequency_cm-1": 75, "symmetry": "B1g", "allowed_in": "neither Raman nor infrared", "gruneisen_parameter": null, "slope_cm-1_per_GPa": null, "kinetic_energy_and_motion": "Ce 54%, O 29%"}, {"frequency_cm-1": 84, "symmetry": "E1u", "allowed_in": "infrared", "gruneisen_parameter": null, "slope_cm-1_per_GPa": null, "kinetic_energy_and_motion": "Na 69%, O 17%"}, {"frequency_cm-1": 89, "symmetry": "B2u", "allowed_in": "neither Raman nor infrared", "gruneisen_parameter": null, "slope_cm-1_per_GPa": null, "kinetic_energy_and_motion": "Ce 41%, O 35%, Na 15%"}, {"frequency_cm-1": 91, "symmetry": "E2u", "allowed_in": "neither Raman nor infrared", "gruneisen_parameter": null, "slope_cm-1_per_GPa": null, "kinetic_energy_and_motion": "Na 63%, Ce 26%"}, {"frequency_cm-1": 106, "symmetry": "E2g", "allowed_in": "Raman", "gruneisen_parameter": null, "slope_cm-1_per_GPa": null, "kinetic_energy_and_motion": "O 36%, F 29%, Na 17%"}, {"frequency_cm-1": 112, "symmetry": "E1u", "allowed_in": "infrared", "gruneisen_parameter": null, "slope_cm-1_per_GPa": null, "kinetic_energy_and_motion": "F 65%, Na 20%"}, {"frequency_cm-1": 118, "symmetry": "E1g", "allowed_in": "Raman", "gruneisen_parameter": null, "slope_cm-1_per_GPa": null, "kinetic_energy_and_motion": "O 65%, Ce 21%; shifts CO₃ groups"}, {"frequency_cm-1": 122, "symmetry": "E2g", "allowed_in": "Raman", "gruneisen_parameter": null, "slope_cm-1_per_GPa": null, "kinetic_energy_and_motion": "F 49%, O 42%"}, {"frequency_cm-1": 130, "symmetry": "A1g", "allowed_in": "Raman", "gruneisen_parameter": null, "slope_cm-1_per_GPa": null, "kinetic_energy_and_motion": "Ce 56%, O 32%"}, {"frequency_cm-1": 132, "symmetry": "E1u", "allowed_in": "infrared", "gruneisen_parameter": null, "slope_cm-1_per_GPa": null, "kinetic_energy_and_motion": "O 52%, Na 24%; shifts CO₃ groups"}, {"frequency_cm-1": 133, "symmetry": "E2u", "allowed_in": "neither Raman nor infrared", "gruneisen_parameter": null, "slope_cm-1_per_GPa": null, "kinetic_energy_and_motion": "O 59%, Na 21%; shifts CO₃ groups"}, {"frequency_cm-1": 135, "symmetry": "B1g", "allowed_in": "neither Raman nor infrared", "gruneisen_parameter": null, "slope_cm-1_per_GPa": null, "kinetic_energy_and_motion": "Na 99%"}, {"frequency_cm-1": 135, "symmetry": "A1g", "allowed_in": "Raman", "gruneisen_parameter": null, "slope_cm-1_per_GPa": null, "kinetic_energy_and_motion": "Na 95%"}, {"frequency_cm-1": 150, "symmetry": "E2g", "allowed_in": "Raman", "gruneisen_parameter": null, "slope_cm-1_per_GPa": null, "kinetic_energy_and_motion": "Na 55%, Ce 25%, O 17%"}, {"frequency_cm-1": 154, "symmetry": "E1u", "allowed_in": "infrared", "gruneisen_parameter": null, "slope_cm-1_per_GPa": null, "kinetic_energy_and_motion": "Na 43%, Ce 32%, O 21%"}, {"frequency_cm-1": 156, "symmetry": "A2u", "allowed_in": "infrared", "gruneisen_parameter": null, "slope_cm-1_per_GPa": null, "kinetic_energy_and_motion": "Na 62%, O 26%"}, {"frequency_cm-1": 160, "symmetry": "E1g", "allowed_in": "Raman", "gruneisen_parameter": null, "slope_cm-1_per_GPa": null, "kinetic_energy_and_motion": "Na 95%"}, {"frequency_cm-1": 161, "symmetry": "E2g", "allowed_in": "Raman", "gruneisen_parameter": null, "slope_cm-1_per_GPa": null, "kinetic_energy_and_motion": "Na 88%"}, {"frequency_cm-1": 174, "symmetry": "E1g", "allowed_in": "Raman", "gruneisen_parameter": null, "slope_cm-1_per_GPa": null, "kinetic_energy_and_motion": "O 98%; turns CO₃ groups"}, {"frequency_cm-1": 182, "symmetry": "E2u", "allowed_in": "neither Raman nor infrared", "gruneisen_parameter": null, "slope_cm-1_per_GPa": null, "kinetic_energy_and_motion": "O 90%; turns CO₃ groups"}, {"frequency_cm-1": 187, "symmetry": "E1g", "allowed_in": "Raman", "gruneisen_parameter": null, "slope_cm-1_per_GPa": null, "kinetic_energy_and_motion": "O 67%, Ce 18%; shifts CO₃ groups"}, {"frequency_cm-1": 188, "symmetry": "E2u", "allowed_in": "neither Raman nor infrared", "gruneisen_parameter": null, "slope_cm-1_per_GPa": null, "kinetic_energy_and_motion": "O 75%; shifts CO₃ groups"}, {"frequency_cm-1": 192, "symmetry": "B2u", "allowed_in": "neither Raman nor infrared", "gruneisen_parameter": null, "slope_cm-1_per_GPa": null, "kinetic_energy_and_motion": "Na 63%, Ce 17%, O 16%"}, {"frequency_cm-1": 196, "symmetry": "E2g", "allowed_in": "Raman", "gruneisen_parameter": null, "slope_cm-1_per_GPa": null, "kinetic_energy_and_motion": "O 90%; turns CO₃ groups"}, {"frequency_cm-1": 202, "symmetry": "B2g", "allowed_in": "neither Raman nor infrared", "gruneisen_parameter": null, "slope_cm-1_per_GPa": null, "kinetic_energy_and_motion": "O 100%; turns CO₃ groups"}, {"frequency_cm-1": 202, "symmetry": "A1u", "allowed_in": "neither Raman nor infrared", "gruneisen_parameter": null, "slope_cm-1_per_GPa": null, "kinetic_energy_and_motion": "O 100%; turns CO₃ groups"}, {"frequency_cm-1": 203, "symmetry": "A2g", "allowed_in": "neither Raman nor infrared", "gruneisen_parameter": null, "slope_cm-1_per_GPa": null, "kinetic_energy_and_motion": "O 100%; turns CO₃ groups"}, {"frequency_cm-1": 203, "symmetry": "B1u", "allowed_in": "neither Raman nor infrared", "gruneisen_parameter": null, "slope_cm-1_per_GPa": null, "kinetic_energy_and_motion": "O 100%; turns CO₃ groups"}, {"frequency_cm-1": 203, "symmetry": "B1g", "allowed_in": "neither Raman nor infrared", "gruneisen_parameter": null, "slope_cm-1_per_GPa": null, "kinetic_energy_and_motion": "Na 34%, O 30%, Ce 27%"}, {"frequency_cm-1": 204, "symmetry": "A2u", "allowed_in": "infrared", "gruneisen_parameter": null, "slope_cm-1_per_GPa": null, "kinetic_energy_and_motion": "Ce 47%, O 25%, Na 21%"}, {"frequency_cm-1": 204, "symmetry": "E1u", "allowed_in": "infrared", "gruneisen_parameter": null, "slope_cm-1_per_GPa": null, "kinetic_energy_and_motion": "O 87%; turns CO₃ groups"}, {"frequency_cm-1": 214, "symmetry": "A2u", "allowed_in": "infrared", "gruneisen_parameter": null, "slope_cm-1_per_GPa": null, "kinetic_energy_and_motion": "Na 54%, O 35%"}, {"frequency_cm-1": 223, "symmetry": "E2g", "allowed_in": "Raman", "gruneisen_parameter": null, "slope_cm-1_per_GPa": null, "kinetic_energy_and_motion": "O 49%, Na 27%"}, {"frequency_cm-1": 229, "symmetry": "E1u", "allowed_in": "infrared", "gruneisen_parameter": null, "slope_cm-1_per_GPa": null, "kinetic_energy_and_motion": "O 49%, Na 30%"}, {"frequency_cm-1": 241, "symmetry": "E1g", "allowed_in": "Raman", "gruneisen_parameter": null, "slope_cm-1_per_GPa": null, "kinetic_energy_and_motion": "O 98%; turns CO₃ groups"}, {"frequency_cm-1": 250, "symmetry": "E2g", "allowed_in": "Raman", "gruneisen_parameter": null, "slope_cm-1_per_GPa": null, "kinetic_energy_and_motion": "O 91%; turns CO₃ groups"}, {"frequency_cm-1": 254, "symmetry": "B2u", "allowed_in": "neither Raman nor infrared", "gruneisen_parameter": null, "slope_cm-1_per_GPa": null, "kinetic_energy_and_motion": "O 56%, Ce 20%, C 17%; shifts CO₃ groups"}, {"frequency_cm-1": 255, "symmetry": "A1g", "allowed_in": "Raman", "gruneisen_parameter": null, "slope_cm-1_per_GPa": null, "kinetic_energy_and_motion": "O 60%, Ce 22%, C 18%; shifts CO₃ groups"}, {"frequency_cm-1": 266, "symmetry": "B1g", "allowed_in": "neither Raman nor infrared", "gruneisen_parameter": null, "slope_cm-1_per_GPa": null, "kinetic_energy_and_motion": "Na 53%, O 26%"}, {"frequency_cm-1": 270, "symmetry": "A2u", "allowed_in": "infrared", "gruneisen_parameter": null, "slope_cm-1_per_GPa": null, "kinetic_energy_and_motion": "Na 44%, O 34%"}, {"frequency_cm-1": 270, "symmetry": "E2u", "allowed_in": "neither Raman nor infrared", "gruneisen_parameter": null, "slope_cm-1_per_GPa": null, "kinetic_energy_and_motion": "O 100%; turns CO₃ groups"}, {"frequency_cm-1": 273, "symmetry": "E1u", "allowed_in": "infrared", "gruneisen_parameter": null, "slope_cm-1_per_GPa": null, "kinetic_energy_and_motion": "O 99%; turns CO₃ groups"}, {"frequency_cm-1": 302, "symmetry": "B2u", "allowed_in": "neither Raman nor infrared", "gruneisen_parameter": null, "slope_cm-1_per_GPa": null, "kinetic_energy_and_motion": "O 45%, Ce 22%, C 18%; shifts CO₃ groups"}, {"frequency_cm-1": 316, "symmetry": "B1g", "allowed_in": "neither Raman nor infrared", "gruneisen_parameter": null, "slope_cm-1_per_GPa": null, "kinetic_energy_and_motion": "O 67%, C 20%; shifts CO₃ groups"}, {"frequency_cm-1": 320, "symmetry": "A1g", "allowed_in": "Raman", "gruneisen_parameter": null, "slope_cm-1_per_GPa": null, "kinetic_energy_and_motion": "O 62%, C 19%, Ce 18%; shifts CO₃ groups"}, {"frequency_cm-1": 394, "symmetry": "A2u", "allowed_in": "infrared", "gruneisen_parameter": null, "slope_cm-1_per_GPa": null, "kinetic_energy_and_motion": "F 83%; stretches Ce–F"}, {"frequency_cm-1": 432, "symmetry": "B1g", "allowed_in": "neither Raman nor infrared", "gruneisen_parameter": null, "slope_cm-1_per_GPa": null, "kinetic_energy_and_motion": "F 82%; stretches Ce–F"}, {"frequency_cm-1": 679, "symmetry": "E1g", "allowed_in": "Raman", "gruneisen_parameter": null, "slope_cm-1_per_GPa": null, "kinetic_energy_and_motion": "O 91%; bends CO₃ groups"}, {"frequency_cm-1": 679, "symmetry": "E2g", "allowed_in": "Raman", "gruneisen_parameter": null, "slope_cm-1_per_GPa": null, "kinetic_energy_and_motion": "O 91%; bends CO₃ groups"}, {"frequency_cm-1": 682, "symmetry": "E2u", "allowed_in": "neither Raman nor infrared", "gruneisen_parameter": null, "slope_cm-1_per_GPa": null, "kinetic_energy_and_motion": "O 92%; bends CO₃ groups"}, {"frequency_cm-1": 682, "symmetry": "E1u", "allowed_in": "infrared", "gruneisen_parameter": null, "slope_cm-1_per_GPa": null, "kinetic_energy_and_motion": "O 92%; bends CO₃ groups"}, {"frequency_cm-1": 711, "symmetry": "E2u", "allowed_in": "neither Raman nor infrared", "gruneisen_parameter": null, "slope_cm-1_per_GPa": null, "kinetic_energy_and_motion": "O 92%; bends CO₃ groups"}, {"frequency_cm-1": 711, "symmetry": "E1g", "allowed_in": "Raman", "gruneisen_parameter": null, "slope_cm-1_per_GPa": null, "kinetic_energy_and_motion": "O 92%; bends CO₃ groups"}, {"frequency_cm-1": 712, "symmetry": "E1u", "allowed_in": "infrared", "gruneisen_parameter": null, "slope_cm-1_per_GPa": null, "kinetic_energy_and_motion": "O 92%; bends CO₃ groups"}, {"frequency_cm-1": 712, "symmetry": "E2g", "allowed_in": "Raman", "gruneisen_parameter": null, "slope_cm-1_per_GPa": null, "kinetic_energy_and_motion": "O 92%; bends CO₃ groups"}, {"frequency_cm-1": 847, "symmetry": "A2u", "allowed_in": "infrared", "gruneisen_parameter": null, "slope_cm-1_per_GPa": null, "kinetic_energy_and_motion": "C 78%, O 21%; bends CO₃ groups"}, {"frequency_cm-1": 853, "symmetry": "B1g", "allowed_in": "neither Raman nor infrared", "gruneisen_parameter": null, "slope_cm-1_per_GPa": null, "kinetic_energy_and_motion": "C 77%, O 23%; bends CO₃ groups"}, {"frequency_cm-1": 860, "symmetry": "B2u", "allowed_in": "neither Raman nor infrared", "gruneisen_parameter": null, "slope_cm-1_per_GPa": null, "kinetic_energy_and_motion": "C 78%, O 22%; bends CO₃ groups"}, {"frequency_cm-1": 860, "symmetry": "A1g", "allowed_in": "Raman", "gruneisen_parameter": null, "slope_cm-1_per_GPa": null, "kinetic_energy_and_motion": "C 78%, O 22%; bends CO₃ groups"}, {"frequency_cm-1": 866, "symmetry": "A2u", "allowed_in": "infrared", "gruneisen_parameter": null, "slope_cm-1_per_GPa": null, "kinetic_energy_and_motion": "C 77%, O 23%; bends CO₃ groups"}, {"frequency_cm-1": 876, "symmetry": "B2u", "allowed_in": "neither Raman nor infrared", "gruneisen_parameter": null, "slope_cm-1_per_GPa": null, "kinetic_energy_and_motion": "C 75%, O 25%; bends CO₃ groups"}, {"frequency_cm-1": 893, "symmetry": "B1g", "allowed_in": "neither Raman nor infrared", "gruneisen_parameter": null, "slope_cm-1_per_GPa": null, "kinetic_energy_and_motion": "C 77%, O 22%; bends CO₃ groups"}, {"frequency_cm-1": 893, "symmetry": "A1g", "allowed_in": "Raman", "gruneisen_parameter": null, "slope_cm-1_per_GPa": null, "kinetic_energy_and_motion": "C 77%, O 22%; bends CO₃ groups"}, {"frequency_cm-1": 1102, "symmetry": "A2u", "allowed_in": "infrared", "gruneisen_parameter": null, "slope_cm-1_per_GPa": null, "kinetic_energy_and_motion": "O 100%; stretches C–O symmetrically"}, {"frequency_cm-1": 1102, "symmetry": "B1g", "allowed_in": "neither Raman nor infrared", "gruneisen_parameter": null, "slope_cm-1_per_GPa": null, "kinetic_energy_and_motion": "O 100%; stretches C–O symmetrically"}, {"frequency_cm-1": 1103, "symmetry": "B2u", "allowed_in": "neither Raman nor infrared", "gruneisen_parameter": null, "slope_cm-1_per_GPa": null, "kinetic_energy_and_motion": "O 100%; stretches C–O symmetrically"}, {"frequency_cm-1": 1103, "symmetry": "A1g", "allowed_in": "Raman", "gruneisen_parameter": null, "slope_cm-1_per_GPa": null, "kinetic_energy_and_motion": "O 100%; stretches C–O symmetrically"}, {"frequency_cm-1": 1105, "symmetry": "A2u", "allowed_in": "infrared", "gruneisen_parameter": null, "slope_cm-1_per_GPa": null, "kinetic_energy_and_motion": "O 100%; stretches C–O symmetrically"}, {"frequency_cm-1": 1105, "symmetry": "B2u", "allowed_in": "neither Raman nor infrared", "gruneisen_parameter": null, "slope_cm-1_per_GPa": null, "kinetic_energy_and_motion": "O 100%; stretches C–O symmetrically"}, {"frequency_cm-1": 1106, "symmetry": "B1g", "allowed_in": "neither Raman nor infrared", "gruneisen_parameter": null, "slope_cm-1_per_GPa": null, "kinetic_energy_and_motion": "O 100%; stretches C–O symmetrically"}, {"frequency_cm-1": 1106, "symmetry": "A1g", "allowed_in": "Raman", "gruneisen_parameter": null, "slope_cm-1_per_GPa": null, "kinetic_energy_and_motion": "O 100%; stretches C–O symmetrically"}, {"frequency_cm-1": 1401, "symmetry": "E1g", "allowed_in": "Raman", "gruneisen_parameter": null, "slope_cm-1_per_GPa": null, "kinetic_energy_and_motion": "C 74%, O 26%; stretches C–O antisymmetrically"}, {"frequency_cm-1": 1401, "symmetry": "E2g", "allowed_in": "Raman", "gruneisen_parameter": null, "slope_cm-1_per_GPa": null, "kinetic_energy_and_motion": "C 74%, O 26%; stretches C–O antisymmetrically"}, {"frequency_cm-1": 1422, "symmetry": "E2u", "allowed_in": "neither Raman nor infrared", "gruneisen_parameter": null, "slope_cm-1_per_GPa": null, "kinetic_energy_and_motion": "C 75%, O 25%; stretches C–O antisymmetrically"}, {"frequency_cm-1": 1423, "symmetry": "E1u", "allowed_in": "infrared", "gruneisen_parameter": null, "slope_cm-1_per_GPa": null, "kinetic_energy_and_motion": "C 75%, O 25%; stretches C–O antisymmetrically"}, {"frequency_cm-1": 1479, "symmetry": "E1g", "allowed_in": "Raman", "gruneisen_parameter": null, "slope_cm-1_per_GPa": null, "kinetic_energy_and_motion": "C 73%, O 27%; stretches C–O antisymmetrically"}, {"frequency_cm-1": 1480, "symmetry": "E2u", "allowed_in": "neither Raman nor infrared", "gruneisen_parameter": null, "slope_cm-1_per_GPa": null, "kinetic_energy_and_motion": "C 73%, O 27%; stretches C–O antisymmetrically"}, {"frequency_cm-1": 1493, "symmetry": "E2g", "allowed_in": "Raman", "gruneisen_parameter": null, "slope_cm-1_per_GPa": null, "kinetic_energy_and_motion": "C 73%, O 27%; stretches C–O antisymmetrically"}, {"frequency_cm-1": 1493, "symmetry": "E1u", "allowed_in": "infrared", "gruneisen_parameter": null, "slope_cm-1_per_GPa": null, "kinetic_energy_and_motion": "C 73%, O 27%; stretches C–O antisymmetrically"}], "bulk_modulus_GPa": 83, "percent_change_of_axes_for_1_percent_of_volume": {"a": 0.27, "c": 0.46}}, "ground_state": {"method": "r²SCAN+U", "program": "dft", "energy_above_hull_meV_per_atom": 3, "magnetic_order": "ferromagnetic", "kind_of_order_is_decided_in_this_method": false}, "notes_on_the_results": {"notes": ["An imaginary frequency means that in r²SCAN+U the crystal would distort along that vibration. Moving the atoms along the vibration at 100i cm⁻¹ would lower the space group to P-31c.", "No shift counts as a value, since the structure is unstable as calculated.", "Its harmonic spectrum, by frozen waves, has a mode of 100i cm⁻¹ at A, so the crystal may distort at 0 K, and all of this is for the undistorted structure.", "The remaining notes are on the crystal's structure and ground state.", "The magnetic order is undecided, since the lowest states are too close to rank with confidence."]}, "run_times": {"this_property": ["r²SCAN+U relaxation in a fixed cell, 5 runs (44 atoms, 128 k-points, spin-polarised): from 3.8 min (5 steps) to 8.0 min (9 steps) on 16 vCPUs (AMD EPYC), summing to 26 min.", "r²SCAN+U finite-difference Γ-point phonons with their ground state, 3 runs (44 atoms, 54 k-points, spin-polarised): 67 to 82 min each on 16 vCPUs (Intel Xeon), summing to 3.6 h.", "Together these used 65 vCPU-hours."]}}